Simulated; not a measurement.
{"formula": "CsPuSnCl6", "space_group": "P312", "property": "Bader charges", "method": {"name": "r²SCAN+U (U = 1 eV on Pu), with Bader's analysis of the density", "program": "our DFT code", "known_error": "In our tests on over 100 crystals, our DFT code's and VASP's mean charges of an element differed by 0.01 e in the median, and by about 0.3 e at most, in perchlorates, where our DFT code's match a calculation with all the electrons."}, "notes": ["A Bader charge is not an oxidation state: in a salt it's usually smaller, and in an alloy it also counts how the atoms share the space.", "Our own script averages the atoms' charges, and gives any maximum of the density on a bond between two like atoms of a non-metal or metalloid to those atoms.", "The values leave out spin–orbit coupling.", "The remaining notes are on the crystal's structure and ground state.", "An order of f orbitals can distort a crystal far more here than it really does.", "With spin–orbit coupling a gap in r²SCAN+U is usually too narrow, so it needn't be nearer the real one than the gap without.", "r²SCAN+U can choose the wrong magnetic order, or give one to a crystal that really has none."], "caution": "The crystal's structure or ground state is in some doubt; see the notes after the results.", "values": {"mean_charges_e": {"Cs": 0.91, "Pu": 2.06, "Sn": 1.36, "Cl": -0.72}, "mean_basin_volumes_Å3": {"Cs": 40.5, "Pu": 20.8, "Sn": 22.8, "Cl": 36.1}}, "structure": {"cell": {"a": 7.381, "c": 7.435}, "sites": [["Cs", "1a", 0, 0, 0], ["Pu", "1d", "1/3", "2/3", 0.5], ["Sn", "1f", "2/3", "1/3", 0.5], ["Cl", "6l", 0.0108, 0.38, 0.2913]], "relaxed_in": "r²SCAN+U (U = 1 eV on Pu)", "starting_structure": "a calculated one from the Alexandria database"}, "ground_state": {"method": "r²SCAN+U", "program": "our DFT code", "energy_above_hull_meV_per_atom": 37, "magnetic_order": "ferromagnetic", "kind_of_order_is_decided_in_this_method": false}, "notes_on_the_results": {"notes": ["The basins leave out 14% of the cell, where the density is under 0.001 electrons per bohr³.", "The remaining notes are on the crystal's structure and ground state.", "The ground state's moments on plutonium are the spins alone, without the orbital moments that spin–orbit coupling brings. The real moments on plutonium, and their order, may be quite different, or they may vanish.", "The magnetic order is undecided, since the lowest states are too close to rank with confidence. The spins lie 7.3 Å or more apart and hardly couple, so they would be paramagnetic at all but the lowest temperatures.", "An order of the f orbitals strains the crystal by up to 1.9% and shifts atoms by up to 0.10 Å, which is averaged out in the structure that is given."]}, "run_times": {"this_property": ["Our DFT code, r²SCAN+U single point with Bader charges (9 atoms, 120 k-points, spin-polarised): 81 s on 16 vCPUs (Intel Xeon)."]}}